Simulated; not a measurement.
{"formula": "In2RhS4", "space_group": "Imma", "property": "optical response and colour of a metal", "method": {"name": "r²SCAN", "program": "dft", "known_error": "In our tests on 21 metals, its reflectance near 633 nm missed the measured one by 4 percentage points in the median, but by 19 to 28 in copper, TiN and AuAl₂, and in an earlier test by 38 in VN."}, "notes": ["The spectrum is that of independent particles, without local fields or spin–orbit coupling. The free electrons' damping isn't calculated, but taken as 0.1 eV. The transitions between bands are smeared by 0.1 eV, and their lifetimes, which would smooth peaks and dips, are left out.", "A reflectance is a flat surface's at normal incidence, and the colour is that of its mirror reflection in daylight. They and ε are means over polarisations. The film is free-standing and has that mean ε, and the sunlight is AM1.5G. The sphere is far smaller than the wavelength, and a value for a range is a mean over photon energy.", "The lowest plasmon is taken as the first energy at which ε₁ rises through zero with an ε₂ under 2, or under 5 if that zero is sharp. The strongest peak of energy loss can lie far higher. Over 8 eV ε₁ often grazes zero, so the plasmon can be many eV wide, and another zero could have counted. Its energy hasn't been tested against measurement."], "structure": {"cell": {"a": 7.461, "b": 7.73, "c": 10.341}, "sites": [["In", "4a", 0, 0, 0], ["In", "4e", 0, 0.25, 0.638], ["Rh", "4c", 0.25, 0.25, 0.25], ["S", "8h", 0, 0.0483, 0.2485], ["S", "8i", 0.2376, 0.25, 0.0184]], "relaxed_in": "r²SCAN", "starting_structure": "a calculated one from the Alexandria database"}, "values": {"unscreened_plasma_energy_of_free_electrons_eV": 2.24, "least_unscreened_plasma_energy_over_polarisations_eV": 1.94, "polarisation_of_plasmon_and_onset": "along b", "lowest_plasmon_eV": 17.14, "interband_onset_eV": null, "reflectance_percent": {"450 nm": 31, "550 nm": 26, "633 nm": 23, "650 nm": 23}, "permittivity_at_633_nm": {"ε1": 6.8, "ε2": 3.4}, "interband_ε2": {"0.5 eV": 12, "0.75 eV": 6.8, "1 eV": 9.5, "1.25 eV": 9.3, "1.5 eV": 4.4, "2 eV": 3.3, "3 eV": 6.1, "5 eV": 8.4}, "colour_CIELAB": {"L*": 58, "a*": -2, "b*": -6, "C*": 7}, "sunlight_absorbed_by_an_opaque_piece_percent": 69, "daylight_through_a_10_nm_film_percent": 61, "width_of_hyperbolic_range_eV": 0.0, "absorption_of_a_small_sphere_in_water_um2_per_um3": {"400 to 700 nm": 8.3, "700 to 1350 nm": 9.6}, "mean_interband_ε2_from_800_to_2500_nm": 8.2}, "ground_state": {"method": "r²SCAN", "program": "dft", "energy_above_hull_meV_per_atom": 45, "magnetic_order": "none"}, "notes_on_the_results": {"notes": ["The free electrons' plasma energy is 2.24 eV (2.2 along a, 2.5 along b and 1.9 along c). The plasmon is given for light polarised along b, where the crystal conducts best. That polarisation's ε₁ first rises through zero at 1.48 eV, but with an ε₂ of 3.7 that is too damped to count as a plasmon. With such a loss a zero counts only if its width is under a fifth of its energy, and this one's width is 0.34 eV. The lowest zero that is sharp, or has little loss, is the plasmon at 17.14 eV.", "Up to 8 eV, the mean ε₂ of the transitions between bands has local peaks of 11 at 1.1 eV and 10 at 3.9 eV. For light polarised along b, the ε₂ of the transitions between bands is already over 1 at 0.3 eV, the lowest energy that is looked at, so no onset is given. A clear window, in which it stays under 1 just above the plasmon, is looked for only where the plasmon lies under 5 eV.", "At 633 nm, depending on the polarisation, it reflects 26% along a, 21% along b and 24% along c, a contrast of 5 points.", "Between 0.5 and 5 eV, a small sphere of it in water absorbs with its most prominent peak at 1.40 eV, where its cross-section for each volume is 16 μm² per μm³ and ε is −1.8 + 4.9i for the polarisation that absorbs most. By 5 eV that cross-section has risen further, to 44. The sphere's plasmon needs ε₁ near −3.5 and a small ε₂.", "From 6.49 eV to 7.76 eV, ε₁ is negative for one polarisation and positive for another, and that is the widest of several such stretches. But to count as hyperbolic it has to be larger in size than ε₂ in both, and no such range is 0.05 eV wide. Within that stretch it comes nearest at 7.40 eV, where ε is 0.81 + 5.4i along a, −0.72 + 4.8i along b and 0.24 + 5.8i along c."]}, "run_times": {"this_property": ["r²SCAN single point with independent-particle optics (14 atoms, 192 k-points, 95 empty bands): 21 min on 16 vCPUs (AMD EPYC)."]}}